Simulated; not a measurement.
{"formula": "Na2MnTiSe4", "space_group": "P2/m", "property": "magnetic ground state among collinear orders", "method": {"name": "r²SCAN", "program": "dft", "known_error": "On metals of V to Ni other than oxides and halides in our tests, it told rightly whether a magnet has a net moment or is an antiferromagnet in 82 of 96, made strong magnets' net moments 14% too large on average, and gave moments to 13 of 22 that have no magnetic order. Its competing phases and elements may have used any of our builds. Put on one zero, their energies agreed within 0.13 meV per atom in nine of ten, but about one magnetic run in fifty ended in another state."}, "notes": ["The moments are spins alone, and a site's is that within a sphere whose radius is about 0.4 of its atom's shortest bond.", "The polarisation is averaged over about 0.1 eV.", "Without a U, r²SCAN can turn an insulating sulfide or selenide with moments into a metal, as r²SCAN did GaV₄S₈ in our tests, though most such metals had no gap in HSE06 either.", "r²SCAN can give a metal moments that are too large, or that the real one lacks, and can choose the wrong order."], "caution": "Some of these results are doubtful; see the notes after them.", "values": {"magnetic_order": "ferromagnetic", "kind_of_order_is_decided_in_this_method": false, "net_moment_μB_per_formula_unit": 5.0, "magnetisation_T": 0.34, "site_moments_μB": {"Mn": 4.27, "Ti": 0.4}, "spin_polarisation_at_fermi_level_percent": 100, "whole_band_gap_of_the_insulating_spin_eV": 0.89, "list_of_orders": [{"order": "parallel spins", "energy_meV_per_magnetic_atom": 0}, {"order": "spins opposed in none of the Mn–Mn pairs at 3.77 Å, none at 6.73 Å, half of the Mn–Ti pairs at 7.17 Å and half of the Mn–Mn pairs at 7.19 Å", "energy_meV_per_magnetic_atom": 1.3}, {"order": "spins opposed in none of the Mn–Mn pairs at 3.77 Å, none at 6.73 Å, all of the Mn–Ti pairs at 7.17 Å and all of the Mn–Mn pairs at 7.19 Å", "energy_meV_per_magnetic_atom": 2.3}, {"order": "spins opposed in all of the Mn–Mn pairs at 3.77 Å, all at 6.73 Å and none at 7.19 Å (no moment on Ti)", "energy_meV_per_magnetic_atom": 9.9}]}, "structure": {"cell": {"a": 6.729, "b": 3.77, "c": 7.186, "beta": 108.21}, "sites": [["Na", "1a", 0, 0, 0], ["Na", "1e", 0.5, 0.5, 0], ["Mn", "1f", 0, 0.5, 0.5], ["Ti", "1g", 0.5, 0, 0.5], ["Se", "2m", 0.2426, 0, 0.7071], ["Se", "2n", 0.2746, 0.5, 0.2854]], "relaxed_in": "r²SCAN", "starting_structure": "a calculated one from the Alexandria database"}, "ground_state": {"method": "r²SCAN", "program": "dft", "energy_above_hull_meV_per_atom": 5}, "notes_on_the_results": {"notes": ["By their coarse meshes of k-points, the list's energies can be several meV off.", "The magnetic order is undecided, since the lowest states are too close to rank with confidence. One of them has opposed spins and no net moment, and the values are for another.", "This is the lowest state found from 12 collinear starts. The list's distances and energies, per Mn or Ti atom, are from rougher runs with fewer k-points, on the structure relaxed from parallel spins. With the full k-points, and relaxed only where that promised a gain, the best other state of short period (spins opposed in none of the Mn–Mn pairs at 3.77 Å, none at 6.73 Å, all of Mn–Ti at 7.17 Å and all of Mn–Mn at 7.19 Å) lies 2.1 meV per Mn or Ti atom higher. An order that turns over less often, as with two layers up and two down, or unevenly, as with one spin in four, lies closer to parallel spins, at +1.2 meV per Mn or Ti atom with the full k-points, but isn't counted as the best other state. The list leaves out further states, from +10.0 up.", "It is a half-metal, with its gap in the minority spin."]}}